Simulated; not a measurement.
{"formula": "GaCrV3Se8", "space_group": "R3m", "property": "Bader charges", "method": {"name": "r²SCAN, with Bader's analysis of the density", "program": "our DFT code", "known_error": "In our tests on over 100 crystals, our DFT code's and VASP's mean charges of an element differed by 0.01 e in the median, and by about 0.3 e at most, in perchlorates, where our DFT code's match a calculation with all the electrons."}, "notes": ["Sites are numbered by element in the order of the structure's list, and are given only where an element's atoms differ by 0.05 e or more.", "A Bader charge is not an oxidation state: in a salt it's usually smaller, and in an alloy it also counts how the atoms share the space.", "Our own script averages the atoms' charges, and gives any maximum of the density on a bond between two like atoms of a non-metal or metalloid to those atoms.", "The remaining notes are on the crystal's structure and ground state.", "r²SCAN can choose the wrong magnetic order, or give one to a crystal that really has none."], "caution": "The crystal's structure or ground state is in some doubt; see the notes after the results.", "values": {"mean_charges_e": {"Ga": 1.08, "Cr": 1.24, "V": 1.39, "Se": -0.81}, "charges_of_unlike_sites_e": {"Se1": -0.83, "Se2": -0.81, "Se3": -0.77, "Se4": -0.85}, "mean_basin_volumes_Å3": {"Ga": 14.9, "Cr": 10.6, "V": 10.4, "Se": 27.6}}, "structure": {"cell": {"a": 7.292, "c": 18.063}, "sites": [["Ga", "3a", 0, 0, 0], ["Cr", "3a", 0, 0, 0.3761], ["V", "9b", 0.1896, 0.8104, 0.2012], ["Se", "3a", 0, 0, 0.1347], ["Se", "3a", 0, 0, 0.6253], ["Se", "9b", 0.1641, 0.8359, 0.4531], ["Se", "9b", 0.178, 0.822, 0.9501]], "relaxed_in": "r²SCAN", "starting_structure": "a calculated one from the Alexandria database"}, "ground_state": {"method": "r²SCAN", "program": "our DFT code", "energy_above_hull_meV_per_atom": 0, "magnetic_order": "ferromagnetic"}, "notes_on_the_results": {"notes": ["The remaining notes are on the crystal's structure and ground state.", "Calculated moments can open a gap as narrow as this crystal's in one that is really a metal, as r²SCAN's do in TaSe₂, though a real gap may also be wider."]}, "run_times": {"this_property": ["Our DFT code, r²SCAN single point with Bader charges (13 atoms, 200 k-points, spin-polarised): 43 s on 16 vCPUs (AMD EPYC)."]}}